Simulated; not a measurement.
{"material": "amorphous Ta₅₉Al₂₂Hf₁₉ oxide", "family": "amorphous high-κ oxides", "design": {"base": "Ta", "second": "Hf", "second_percent": 19, "third": "Al", "third_percent": 22, "fourth": null, "fourth_percent": 0, "nitrogen": 0}, "nominal_atomic_percent": {"Al": 6.91, "Hf": 5.97, "O": 68.6, "Ta": 18.52}, "method": "One cell of this glass, which learned potentials quenched from the melt and DFT then relaxed. One cell's values scatter about the glass's. Springs kept the hot anions from pairing. So fast a quench leaves more disorder than a real glass has, and the composition may really crystallise or unmix. VASP then calculated the cells in r²SCAN+rVV10 at one k-point, without spin. A cell counts as relaxed if no force is over 0.15 eV/Å. A learned potential proposes how the ions follow a strain or a field, and directions in which it slides are pinned. That can leave one cell's modulus a fifth too high. The moduli are Voigt's averages, an upper bound. Neighbours are counted within 1.32 times the cation's usual distance to its three nearest anions, and their means are over the cations. The mean bond length averages each kind of bond's median. The formation energy is from the elements' crystals and molecules, whose runs had their own cutoff and k-meshes, with no correction. The electrons' responses are plain r²SCAN's. The spectrum is of independent electrons on a finer mesh, with the empty bands raised by HSE06's shift. Tauc's line is fitted where α is 30,000 to 200,000 per cm, and no gap is given where it ends well below the cells' lowest transitions. The index is at 633 nm, from ε∞ in a finite field, with that spectrum's dispersion.", "check_against_measurements": {"summary": "Against measurements on dense films and bulk glasses of oxides and oxynitrides, this method's mean error, and its root-mean-square error in a change, were: density 1% low and 5% (45 cases); Young's modulus 18% low and 21% (29 cases); index 1% high and 3% (34 cases); dielectric constant κ 3% low and 37% (76 cases); Tauc gap 13% low and 23% (31 cases, and 1 with no value). Over amorphous materials of all sorts, they were 1% high and 2% for 50 bond lengths, and 1% high and 13% for 53 coordination numbers. No formation energy or thermal conductivity was compared.", "properties": {"density": {"bar": "met", "least_change_taken_as_resolved": "12%"}, "Young's modulus": {"bar": "missed, with an error in a change of 21% (23% among films), against a bar of 11% and 64% for predicting no change", "least_change_taken_as_resolved": "26%"}, "refractive index": {"bar": "missed, with an error in a change of 4.1% among films, against a bar of 3.5% and 19% for predicting no change", "least_change_taken_as_resolved": "7%"}, "dielectric constant κ": {"bar": "missed, with an error in a change of 37% (45% among films), against a bar of 15% and 90% for predicting no change", "least_change_taken_as_resolved": "57%"}, "Tauc gap": {"bar": "missed, with an error in a change of 23%, against a bar of 9% and 39% for predicting no change", "least_change_taken_as_resolved": "26%"}, "mean bond length": {"bar": "missed, with an error in a change of 2.7% among films, against a bar of 2% and 22% for predicting no change", "least_change_taken_as_resolved": "4%"}, "mean coordination number": {"bar": "missed, with an error in a change of 13% (15% among films), against a bar of 10% and 69% for predicting no change", "least_change_taken_as_resolved": "17%"}}}, "atoms_in_the_cell": {"Al": 7, "Hf": 6, "O": 70, "Ta": 19}, "density_g_per_cm3": 7.219, "youngs_modulus_gpa": 113.328, "mean_coordination": 5.5, "mean_bond_length_angstrom": 1.96, "formation_energy_ev_per_atom": -3.186, "bulk_modulus_gpa": 88.686, "shear_modulus_gpa": 44.027, "failures": [], "structure_from_the_learned_potential": {"cubic_cell_side_angstrom": 11.075, "positions_angstrom": {"Al": [[9.368, 7.436, 1.42], [3.603, 9.238, 8.749], [9.371, 10.576, 1.559], [0.886, 7.61, 7.737], [9.965, 3.594, 5.181], [4.339, 3.936, 8.268], [5.129, 1.274, 8.915]], "Hf": [[7.239, 4.095, 7.505], [3.517, 0.057, 0.172], [5.92, 6.233, 1.699], [3.278, 7.976, 5.919], [6.268, 1.083, 1.357], [0.939, 5.327, 2.695]], "O": [[6.584, 8.215, 2.446], [0.251, 4.538, 4.563], [7.933, 7.655, 4.586], [4.321, 1.723, 1.953], [0.959, 10.33, 3.898], [3.357, 8.905, 4.123], [1.984, 4.15, 1.138], [7.592, 6.404, 7.603], [1.83, 2.326, 2.778], [6.904, 4.949, 2.974], [10.411, 0.12, 7.034], [9.718, 1.921, 5.611], [4.036, 10.859, 9.253], [2.448, 8.398, 7.745], [1.292, 7.266, 3.364], [0.719, 9.143, 1.26], [9.24, 8.93, 2.307], [2.564, 9.242, 10.371], [3.645, 2.025, 7.993], [2.107, 2.567, 5.433], [4.593, 4.618, 1.706], [7.802, 10.891, 2.4], [6.86, 2.199, 2.924], [10.124, 6.162, 2.427], [0.39, 8.527, 6.241], [6.725, 5.006, 5.652], [5.078, 1.372, 10.711], [8.259, 3.731, 0.678], [1.571, 6.734, 9.398], [8.511, 2.083, 8.318], [4.281, 7.413, 2.05], [5.36, 10.346, 1.246], [9.325, 10.305, 10.916], [4.956, 7.033, 5.589], [3.127, 9.914, 1.885], [8.66, 4.382, 9.156], [3.59, 4.346, 6.713], [5.854, 2.944, 8.552], [10.62, 3.772, 1.953], [1.46, 6.564, 0.768], [5.913, 9.77, 4.219], [4.897, 8.068, 9.056], [1.924, 6.451, 6.244], [0.722, 4.133, 7.163], [6.684, 8.73, 6.719], [1.882, 1.179, 0.299], [10.489, 6.602, 7.863], [0.25, 4.44, 9.819], [4.269, 9.536, 6.859], [7.739, 8.045, 9.684], [3.271, 4.406, 9.599], [4.576, 0.734, 5.477], [5.917, 6.132, 10.81], [0.072, 8.852, 9.017], [7.609, 10.973, 5.468], [8.753, 3.822, 3.928], [5.569, 5.315, 8.224], [8.023, 6.318, 1.275], [10.55, 0.719, 1.997], [1.862, 10.95, 6.339], [2.625, 4.806, 3.827], [8.584, 10.322, 8.198], [7.177, 2.563, 6.01], [6.226, 0.416, 7.73], [7.68, 1.304, 11.008], [10.122, 7.705, 10.94], [9.58, 9.874, 4.655], [9.22, 4.345, 6.63], [10.421, 2.18, 10.76], [4.792, 3.344, 4.152]], "Ta": [[8.665, 0.909, 6.809], [8.79, 4.701, 2.177], [6.266, 6.892, 9.181], [3.62, 3.342, 2.624], [6.682, 3.403, 4.329], [0.993, 8.147, 10.696], [4.854, 9.08, 2.664], [3.035, 1.304, 6.342], [5.836, 10.437, 6.255], [1.837, 5.094, 10.498], [1.709, 9.012, 2.878], [2.04, 4.592, 5.733], [6.824, 6.983, 5.938], [0.588, 2.063, 1.409], [9.228, 9.189, 9.475], [10.342, 4.836, 8.126], [8.747, 2.604, 10.251], [7.917, 9.486, 3.803], [0.115, 10.207, 5.663]]}}, "structure_relaxed_by_dft": {"cubic_cell_side_angstrom": 11.02, "positions_angstrom": {"Al": [[9.31, 7.396, 1.404], [3.596, 9.21, 8.711], [9.309, 10.523, 1.527], [0.903, 7.551, 7.672], [9.923, 3.534, 5.16], [4.329, 3.899, 8.238], [5.142, 1.269, 8.88]], "Hf": [[7.221, 4.077, 7.464], [3.506, 0.09, 0.171], [5.871, 6.188, 1.673], [3.204, 7.961, 5.878], [6.24, 1.069, 1.343], [0.942, 5.338, 2.7]], "O": [[6.553, 8.173, 2.411], [0.247, 4.516, 4.555], [7.874, 7.598, 4.552], [4.268, 1.657, 1.944], [0.989, 10.406, 3.881], [3.344, 8.897, 4.08], [1.979, 4.147, 1.168], [7.574, 6.349, 7.556], [1.802, 2.318, 2.783], [6.855, 4.926, 2.973], [10.378, 0.116, 7.055], [9.714, 1.84, 5.547], [4.066, 10.815, 9.204], [2.45, 8.356, 7.735], [1.286, 7.271, 3.38], [0.686, 9.129, 1.255], [9.193, 8.889, 2.286], [2.561, 9.233, 10.327], [3.653, 2.031, 7.999], [2.033, 2.546, 5.384], [4.576, 4.558, 1.678], [7.748, 10.827, 2.373], [6.824, 2.178, 2.902], [10.067, 6.153, 2.432], [0.518, 8.514, 6.149], [6.664, 4.957, 5.621], [5.056, 1.411, 10.664], [8.183, 3.699, 0.694], [1.565, 6.696, 9.349], [8.513, 2.083, 8.274], [4.229, 7.366, 2.0], [5.335, 10.28, 1.189], [9.301, 10.257, 10.83], [4.883, 7.009, 5.536], [3.097, 9.892, 1.862], [8.59, 4.388, 9.126], [3.598, 4.245, 6.654], [5.869, 2.935, 8.53], [10.566, 3.779, 1.947], [1.455, 6.553, 0.777], [5.874, 9.707, 4.193], [4.859, 8.034, 9.055], [1.905, 6.399, 6.287], [0.732, 4.107, 7.164], [6.626, 8.659, 6.725], [1.858, 1.2, 0.288], [10.418, 6.595, 7.793], [0.227, 4.437, 9.809], [4.243, 9.481, 6.807], [7.705, 7.988, 9.646], [3.269, 4.371, 9.565], [4.555, 0.748, 5.448], [5.884, 6.05, 10.734], [0.09, 8.81, 8.947], [7.582, 10.863, 5.414], [8.7, 3.786, 3.929], [5.519, 5.299, 8.137], [7.969, 6.283, 1.262], [10.466, 0.723, 1.996], [1.892, 10.925, 6.383], [2.624, 4.803, 3.821], [8.521, 10.244, 8.11], [7.164, 2.508, 5.982], [6.24, 0.432, 7.671], [7.639, 1.261, 10.924], [10.072, 7.663, 10.873], [9.568, 9.793, 4.644], [9.188, 4.284, 6.608], [10.363, 2.188, 10.713], [4.745, 3.279, 4.147]], "Ta": [[8.613, 0.884, 6.787], [8.746, 4.683, 2.185], [6.228, 6.852, 9.122], [3.585, 3.298, 2.612], [6.643, 3.377, 4.317], [0.996, 8.13, 10.64], [4.818, 9.033, 2.622], [3.03, 1.351, 6.333], [5.799, 10.385, 6.204], [1.84, 5.074, 10.46], [1.68, 9.031, 2.877], [2.029, 4.552, 5.711], [6.753, 6.936, 5.906], [0.563, 2.062, 1.398], [9.19, 9.123, 9.403], [10.29, 4.825, 8.11], [8.68, 2.604, 10.205], [7.883, 9.426, 3.787], [0.142, 10.211, 5.638]]}}, "run_times": ["melt and quench on the learned potential PET-MAD-S 1.6 (with VASP's single points, to correct its pressure), 6 runs (102 atoms): 6,122 to 8,580 s each on 4 vCPUs (AMD EPYC, Intel Xeon).", "r²SCAN+rVV10 relaxation in VASP, 6 runs (102 atoms): 417 to 2,118 s each on 16 vCPUs (AMD EPYC, Intel Xeon).", "r²SCAN response to a field in VASP, 4 runs (102 atoms): 1,890 to 3,212 s each on 16 vCPUs (AMD EPYC).", "r²SCAN+rVV10 force constants in VASP, 4 runs (102 atoms): 664 to 920 s each on 16 vCPUs (AMD EPYC).", "r²SCAN+rVV10 elastic constants in VASP, 6 runs (102 atoms): 1,157 to 1,401 s each on 16 vCPUs (AMD EPYC, Intel Xeon).", "HSE06 levels in VASP, 4 runs (102 atoms): 234 to 467 s each on 16 vCPUs (AMD EPYC).", "r²SCAN optical spectrum in VASP, 4 runs (102 atoms): 640 to 1,152 s each on 16 vCPUs (AMD EPYC)."]}